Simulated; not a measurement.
{"formula": "Sn2(SO4)3", "space_group": "P-1", "property": "electronic permittivity and Born charges", "method": {"name": "HSE06 perturbation theory, with the ions held, on the structure from r²SCAN", "program": "dft", "known_error": "In our tests of HSE06 on 19 crystals without moments, the electronic permittivity was typically 2% from the measured one, and at worst 35% too low."}, "notes": ["The indices and the reflectance, at normal incidence, hold well below the gap and above the vibrations, and the polarisability is by Clausius and Mossotti's relation. A single permittivity is a mean over directions, and the single index and the reflectance follow from the mean electronic permittivity. The principal indices are listed lowest first, and the birefringence is their spread.", "Tensors have x along a and y in the plane of a and b, and a Born tensor is that of the atom at its site's listed position, with a row for each direction of the field. An element's sites are numbered in the structure's order.", "The structure's stability wasn't tested in HSE06.", "The values leave out spin–orbit coupling.", "The remaining notes are on the crystal's structure and ground state.", "The gap in r²SCAN is typically 20 to 30% too narrow, by our tests."], "values": {"electronic_permittivity": 2.85, "refractive_index": 1.69, "principal_refractive_indices": [1.657, 1.7, 1.709], "birefringence": 0.052, "reflectance_below_the_gap": 0.066, "electronic_polarisability_Å3_per_formula_unit": 21.2, "electronic_permittivity_tensor": [[2.86, -0.07, -0.01], [-0.07, 2.81, -0.05], [-0.01, -0.05, 2.88]], "born_charges_e": [{"site": "Sn1", "mean": 4.52, "tensor": [[4.68, -0.63, -0.36], [0.5, 4.55, 0.33], [0.43, 0.41, 4.33]]}, {"site": "Sn2", "mean": 4.52, "tensor": [[4.76, -0.47, -0.39], [0.09, 4.51, -0.88], [0.56, -0.47, 4.3]]}, {"site": "Sn3", "mean": 3.49, "tensor": [[3.29, -0.25, -0.31], [-0.13, 3.21, -0.05], [0.08, 0.09, 3.96]]}, {"site": "S1", "mean": 4.1, "tensor": [[4.0, 0.27, 0.77], [-0.48, 3.78, 0.16], [-0.7, -0.32, 4.51]]}, {"site": "S2", "mean": 3.97, "tensor": [[4.13, 0.26, 0.59], [-0.34, 4.12, 0.28], [-0.54, -0.34, 3.67]]}, {"site": "S3", "mean": 4.02, "tensor": [[3.98, 0.51, 0.28], [-0.59, 4.22, -0.32], [-0.41, -0.27, 3.86]]}, {"site": "O1", "mean": -1.68, "tensor": [[-2.04, -1.29, -0.17], [-1.02, -2.01, -0.16], [0.02, -0.03, -1.0]]}, {"site": "O2", "mean": -1.74, "tensor": [[-1.18, 0.16, 0.22], [0.34, -1.3, -0.86], [0.52, -0.87, -2.73]]}, {"site": "O3", "mean": -1.78, "tensor": [[-0.97, -0.02, -0.17], [0.03, -1.64, 0.97], [-0.06, 1.17, -2.73]]}, {"site": "O4", "mean": -1.5, "tensor": [[-1.27, 0.29, 0.51], [0.49, -1.29, -0.8], [0.73, -0.52, -1.95]]}, {"site": "O5", "mean": -1.54, "tensor": [[-0.98, 0.07, 0.21], [0.21, -1.24, -0.64], [0.3, -0.72, -2.41]]}, {"site": "O6", "mean": -1.7, "tensor": [[-2.03, -1.06, -0.31], [-0.93, -2.06, -0.35], [-0.06, -0.12, -1.01]]}, {"site": "O7", "mean": -1.74, "tensor": [[-1.94, -1.18, -0.01], [-0.93, -2.28, -0.09], [0.09, -0.09, -1.01]]}, {"site": "O8", "mean": -1.79, "tensor": [[-2.67, 0.86, -0.32], [0.98, -1.69, 0.24], [-0.23, 0.2, -0.99]]}, {"site": "O9", "mean": -1.78, "tensor": [[-2.55, 0.99, -0.33], [1.06, -1.76, 0.1], [-0.16, 0.11, -1.02]]}, {"site": "O10", "mean": -1.6, "tensor": [[-1.36, -0.01, -0.1], [0.15, -1.53, 0.98], [-0.01, 0.8, -1.93]]}, {"site": "O11", "mean": -1.65, "tensor": [[-0.93, 0.01, -0.14], [-0.01, -1.49, 0.79], [0.03, 0.94, -2.51]]}, {"site": "O12", "mean": -1.6, "tensor": [[-2.21, 0.94, -0.34], [0.88, -1.59, 0.04], [-0.08, 0.01, -1.01]]}]}, "structure": {"cell": {"a": 4.866, "b": 8.196, "c": 12.192, "alpha": 89.03, "beta": 86.52, "gamma": 73.25}, "sites": [["Sn", "1a", 0, 0, 0], ["Sn", "1b", 0, 0, 0.5], ["Sn", "2i", 0.2101, 0.4787, 0.2439], ["S", "2i", 0.1388, 0.8433, 0.7501], ["S", "2i", 0.3689, 0.2855, 0.5146], ["S", "2i", 0.3654, 0.2787, 0.9579], ["O", "2i", 0.0436, 0.7011, 0.7125], ["O", "2i", 0.0585, 0.0676, 0.1566], ["O", "2i", 0.109, 0.9748, 0.6613], ["O", "2i", 0.1951, 0.3579, 0.6108], ["O", "2i", 0.2065, 0.3582, 0.0564], ["O", "2i", 0.2795, 0.1391, 0.4688], ["O", "2i", 0.2917, 0.1146, 0.9339], ["O", "2i", 0.3139, 0.7768, 0.0243], ["O", "2i", 0.3248, 0.7912, 0.4511], ["O", "2i", 0.3217, 0.3847, 0.8609], ["O", "2i", 0.3746, 0.4025, 0.4241], ["O", "2i", 0.4346, 0.7893, 0.7814]], "relaxed_in": "r²SCAN", "starting_structure": "a calculated one from the Open Quantum Materials Database"}, "ground_state": {"method": "r²SCAN", "program": "dft", "energy_above_hull_meV_per_atom": 1, "magnetic_order": "none"}, "notes_on_the_results": {"notes": ["Light that passes straight through the layers has indices of 1.688 and 1.700, which differ by 0.012."]}, "run_times": {"this_property": ["HSE06 single point (34 atoms, 6 k-points): 19 s on 16 vCPUs (Intel Xeon).", "HSE06 DFPT permittivity and Born charges with their ground state (34 atoms, 6 k-points, further k-points of its own for the field's response): 2.0 min on 16 vCPUs (Intel Xeon).", "Together these used 37 vCPU-minutes."]}}